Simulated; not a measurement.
{"material": "amorphous Sn₇₉Zn₂₁ oxide", "nominal_atomic_percent": {"O": 64.16, "Sn": 28.32, "Zn": 7.53}, "how_its_cells_were_made": "The learned potential PET-MAD-S 1.6 cooled 6 melts of about 99 atoms (starting temperature 3200 to 3800 K) at 71 to 84 K/ps, with its pressure corrected to DFT's, to 45% of their starting temperature, and then to 300 K in a few ps. VASP, in r²SCAN+rVV10 without spin, then relaxed each glass's atoms and volume at 0 K. Springs kept the hot anions from pairing. So fast a quench leaves more disorder than a real glass has, and the composition may really crystallise or unmix.", "cell": "Number 3 of 6. One cell's values scatter about the glass's.", "atoms_in_the_cell": {"O": 63, "Sn": 28, "Zn": 7}, "structure": {"method": "A learned potential's quench, last relaxed in r²SCAN+rVV10 by our DFT code.", "cubic_cell_side_angstrom": 10.842, "positions_angstrom": {"O": [[7.39, 5.67, 9.31], [8.79, 4.34, 1.34], [8.11, 1.22, 1.9], [6.88, 0.59, 4.63], [4.38, 2.06, 5.98], [8.59, 0.29, 9.9], [0.46, 6.99, 2.59], [3.25, 6.11, 2.87], [3.54, 5.72, 0.38], [9.61, 4.25, 4.09], [10.23, 1.14, 7.86], [5.71, 2.56, 2.3], [10.12, 4.33, 9.13], [9.68, 9.33, 6.41], [4.73, 10.07, 6.77], [5.92, 9.46, 9.37], [2.62, 0.68, 0.69], [3.58, 9.15, 10.35], [2.49, 7.82, 7.6], [0.14, 9.19, 8.7], [8.12, 6.7, 2.28], [8.98, 9.3, 1.18], [4.42, 4.92, 6.6], [6.12, 4.59, 0.79], [2.48, 10.42, 8.04], [1.78, 5.24, 6.09], [1.35, 7.82, 0.23], [1.51, 8.27, 5.22], [7.45, 0.13, 7.59], [10.18, 6.71, 7.14], [9.69, 6.46, 0.15], [1.47, 9.84, 2.78], [4.62, 7.25, 5.2], [7.32, 2.5, 9.97], [5.68, 0.29, 0.6], [4.01, 0.8, 3.44], [10.46, 3.68, 6.66], [3.14, 3.18, 1.69], [6.4, 7.48, 0.16], [10.68, 1.44, 2.55], [0.29, 10.17, 0.13], [1.78, 5.42, 9.11], [4.65, 3.85, 9.1], [6.78, 3.5, 4.85], [6.18, 8.86, 2.47], [4.84, 7.12, 8.63], [7.87, 3.24, 7.54], [7.12, 8.17, 7.14], [8.62, 8.49, 9.29], [9.52, 7.37, 4.21], [7.26, 8.57, 4.78], [4.79, 1.22, 9.01], [1.2, 0.1, 5.72], [9.43, 9.97, 3.72], [5.81, 5.9, 3.2], [9.35, 1.85, 5.36], [7.62, 5.71, 5.89], [0.7, 4.59, 1.72], [3.76, 8.66, 1.89], [1.65, 2.57, 4.57], [4.32, 3.9, 4.12], [2.14, 2.51, 7.25], [10.2, 2.24, 10.67]], "Sn": [[0.44, 5.21, 7.68], [4.18, 1.44, 1.5], [6.6, 9.94, 6.06], [5.73, 5.32, 5.17], [3.72, 5.51, 9.19], [1.05, 9.18, 6.91], [6.84, 7.57, 9.0], [0.42, 1.88, 6.19], [3.92, 8.96, 8.39], [1.87, 6.25, 1.39], [8.73, 7.49, 6.03], [8.59, 3.83, 5.74], [5.33, 9.12, 0.59], [8.18, 8.61, 2.93], [10.21, 8.32, 10.58], [3.61, 1.09, 7.51], [2.09, 9.64, 0.9], [4.55, 4.61, 2.05], [4.71, 7.61, 3.27], [9.21, 2.55, 8.94], [3.01, 3.7, 5.72], [6.57, 0.61, 9.52], [7.68, 5.85, 0.5], [8.97, 1.01, 3.67], [9.8, 5.68, 2.8], [9.77, 0.57, 0.85], [5.47, 2.03, 4.28], [9.26, 10.15, 8.2]], "Zn": [[10.46, 4.22, 0.15], [1.24, 2.87, 2.6], [7.35, 2.94, 1.17], [6.47, 3.96, 8.77], [2.17, 0.28, 4.0], [2.77, 6.91, 5.85], [0.33, 8.61, 3.76]]}}, "density": {"method": "The volume that VASP's r²SCAN+rVV10 gave after the learned potential's quench.", "known_error": "It was 4% from the measured density (root mean square) in 45 oxide glasses and dense films.", "g_per_cm3": 6.24}, "thermal_conductivity": {"method": "Calculated by the harmonic theory of Allen and Feldman, in r²SCAN+rVV10 without spin, by our plane-wave PAW DFT code. That relaxed the cell's atoms again at its volume, to 0.003 eV/Å, and found its force constants by perturbation theory, at 500 eV and Γ. They were interpolated to 4×4×4 wavevectors, with the long-ranged forces of the Born charges. A mode's diffusivity sums its couplings to the others by the heat flux, and we gave that sum's delta function a Gaussian's standard deviation of 1.1 meV, which is four spacings of the lower half of the modes. The modes have Bose–Einstein statistics, and the structure is frozen at every temperature. Anharmonicity, the long free paths of sound waves, any electrons' heat and a film's interfaces are left out.", "known_error": "It usually reads low, and it failed its check on films. For about 55 bulk oxide glasses at room temperature, it gave a median 0.8 of the measured value, and 0.65 to 1.1 for eight in ten. About a quarter of those were measured as diffusivities, which we multiplied by our own heat capacities. For 19 oxide and nitride films the median was 0.8 too, but that range was 0.5 to 1.6, and it predicted the changes between one laboratory's films no better than assuming none. In–Zn and In–Ga–Zn oxides read 0.45 to 0.75, and no oxide of Hf or Zr could be checked. Other temperatures are nearly unchecked, and the cold values can be much lower still, as Si₃N₄'s was at 100 K.", "at_300_k_w_per_m_k": 0.76, "along_x_y_and_z_at_300_k_w_per_m_k": [0.796, 0.754, 0.732], "by_temperature_w_per_m_k": {"100 K": 0.415, "150 K": 0.551, "200 K": 0.647, "250 K": 0.714, "300 K": 0.76, "400 K": 0.818, "500 K": 0.85, "600 K": 0.868}}, "dielectric_response": {"method": "Perturbation theory in r²SCAN+rVV10 by our DFT code, on a shifted 2×2×2 mesh, with the ions' part from the harmonic modes at Γ. One soft mode can dominate that part in a cell.", "known_error": "These weren't themselves checked against measurements. In 356 oxide cells both constants were a median 2% above those of a method in VASP, whose static constant erred by about 25% against measured oxides. That one was 1.6 to 1.8 times too high for five of nine films with much La or Zr, and only 0.4 to 0.6 of the four highest measured constants, those of Nb₂O₅, SrTa₂O₆, LaLuO₃ and a bismuth borate.", "electronic_dielectric_constant": 4.23, "static_dielectric_constant": 13.3, "mean_born_charges_e": {"O": -2.03, "Sn": 4.01, "Zn": 2.25}}, "run_times": ["r²SCAN+rVV10 relaxation, perturbation theory with a field and Allen–Feldman sums in our DFT code (98 atoms): 680 s on 16 vCPUs (AMD EPYC)."]}